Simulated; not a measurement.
{"formula": "K2Mo2O7", "space_group": "P-1", "property": "relaxed structure and ground state", "method": {"name": "r²SCAN+rVV10", "program": "dft", "in_general": "The crystal is relaxed with density functional theory in a plane-wave PAW code, using r²SCAN+rVV10, with spin. That is r²SCAN, a meta-GGA functional, with the nonlocal rVV10 term for dispersion forces. DFT starts from a learned potential's guess (PET-MAD or PET-OMat) where that lies near the starting structure, and from the starting structure too where the guess goes far. A few collinear magnetic orders are tried wherever a moment survives, and the relaxation keeps the starting symmetry unless such an order lowers it. All this is at 0 K, for perfectly ordered crystals, without zero-point energy, spin–orbit coupling or a Hubbard U."}, "values": {"volume_Å3_per_atom": 15.45, "density_g_per_cm3": 3.73, "formation_energy_eV_per_atom": -2.274, "cohesive_energy_eV_per_atom": 5.35, "band_gap_eV": 3.74, "least_direct_gap_eV": 3.74, "magnetic_order": "none"}, "structure": {"cell": {"a": 6.908, "b": 7.18, "c": 7.478, "alpha": 82.66, "beta": 67.59, "gamma": 85.27}, "sites": [["K", "2i", 0.1925, 0.3362, 0.3499], ["K", "2i", 0.2672, 0.8809, 0.0643], ["Mo", "2i", 0.2443, 0.4156, 0.8177], ["Mo", "2i", 0.3266, 0.8489, 0.5526], ["O", "2i", 0.0245, 0.5856, 0.1391], ["O", "2i", 0.1106, 0.9627, 0.7104], ["O", "2i", 0.2175, 0.7038, 0.4489], ["O", "2i", 0.3202, 0.2692, 0.9863], ["O", "2i", 0.3524, 0.6518, 0.7664], ["O", "2i", 0.3714, 0.3152, 0.5993], ["O", "2i", 0.4463, 0.03, 0.3547]], "relaxed_in": "r²SCAN+rVV10", "starting_structure": "a measured one from the Crystallography Open Database", "before_relaxation": {"space_group": "P-1", "cell": {"a": 6.95, "b": 7.24, "c": 7.51, "alpha": 82.5, "beta": 68, "gamma": 88}, "sites": [["K", "2i", 0.191, 0.3342, 0.3467], ["K", "2i", 0.2627, 0.8816, 0.0627], ["Mo", "2i", 0.255, 0.4122, 0.8045], ["Mo", "2i", 0.328, 0.8496, 0.5528], ["O", "2i", 0.0159, 0.5869, 0.1488], ["O", "2i", 0.1211, 0.9584, 0.7163], ["O", "2i", 0.211, 0.7072, 0.4487], ["O", "2i", 0.3221, 0.2749, 0.9817], ["O", "2i", 0.3384, 0.6463, 0.7686], ["O", "2i", 0.3829, 0.3165, 0.5852], ["O", "2i", 0.4449, 0.0365, 0.355]]}}, "measured": ["Measured at an unlisted temperature: a = 6.950 Å, b = 7.240 Å, c = 7.510 Å, α = 82.50°, β = 68.00° and γ = 88.00° (Kristallografiya 16, 742, 1971; COD 1530332). The relaxed volume is 2.1% smaller. In the measured cell, the relaxed fractional coordinates put every atom within 0.11 Å of its measured place."], "notes_on_the_results": {"notes": ["Relaxed K₂Mo₂O₇: space group P-1, 22 atoms in the primitive cell, 15.45 Å³ per atom, 3.73 g/cm³", "Neighbours: K1 has 8 O (7 at 2.59 to 2.93 and 1 at 3.30 Å) [1 more O at 3.47 Å]. K2 has 9 O at 2.68 to 3.20 Å. Mo1 has 4 O (2 at 1.75, 1 at 1.76 and 1 at 1.84 Å) [MoO₄ tetrahedron, angles 104 to 115°]. Mo2 has 6 O (3 at 1.73 to 1.82 and 3 at 2.05 to 2.27 Å) [MoO₆ octahedron, uneven bonds, angles 76 to 104°]. O1 has 1 Mo at 1.76 Å and 2 K at 2.68 and 2.71 Å. O2 has 1 Mo at 1.73 Å and 3 K (1 at 2.75, 1 at 3.19 and 1 at 3.30 Å). O3 and O4 have 1 Mo at 1.74 to 1.75 Å and 3 K at 2.61 to 2.90 Å. O5 has 2 Mo at 1.84 and 2.05 Å (124° apart) and 2 K at 2.79 and 2.93 Å. O6 has 2 Mo at 1.75 and 2.27 Å (139° apart) and 1 K at 2.59 Å. O7 has 2 Mo at 1.82 and 2.21 Å (103° apart) and 3 K (1 at 2.70, 1 at 3.02 and 1 at 3.20 Å). The shortest Mo–Mo distance is 3.17 Å, K–K 3.51 Å and K–Mo 3.70 Å.", "Formation energy: −2.274 eV per atom, from bcc K (space group Im-3m), bcc Mo (space group Im-3m) and O₂ molecules.", "Magnetism: no moments survive from a start with parallel spins.", "Band gap (r²SCAN+rVV10): 3.74 eV, direct, at a point near k = (0.55, 0.35, 0.5). The valence bands are as high at the zone-boundary point k = (0.5, 0.5, 0.5), to within 0.01 eV. Here k is in the reciprocal axes of the conventional cell."]}, "run_times": {"this_calculation": ["The learned potential PET-MAD, first guess at the structure, which DFT may not use (22 atoms): 13 s on 4 vCPUs (Intel Xeon).", "r²SCAN+rVV10 single point, 2 runs (22 atoms): 9 s (36 k-points, spin-polarised) and 10 s (120 k-points) on 16 vCPUs (AMD EPYC).", "r²SCAN+rVV10 relaxation (22 atoms, 36 k-points, 8 steps): 13 s on 16 vCPUs (AMD EPYC).", "r²SCAN+rVV10 single point with band energies, 3 runs (22 atoms, 36 k-points): from 8 s (bands at 52 k-points) to 12 s (bands at 141 k-points) on 16 vCPUs, summing to 28 s.", "Together these used 17 vCPU-minutes."]}}